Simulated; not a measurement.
{"property": "hyperfine couplings of a paramagnetic defect, as ESR and ENDOR would see them", "host": "wurtzite GaN", "formula": "GaN", "defect": "F on a site of N next to P on a site of N", "symbol": "F_N–P_N", "charge": 1, "spin_S": "1/2", "method": "Every coupling is calculated by DFT, and not measured, in the plane-wave PAW program VASP 6.6.1 (a patched build), with the tensors as in Szász, Hornos, Marsman and Gali (Phys. Rev. B 88, 075202). Each is under its method's name: the screened hybrid HSE06; DD-PBE0, an unscreened hybrid with a share of 1/ε∞ = 0.184 of exact exchange (with ε∞ from r²SCAN in our DFT code); the meta-GGA r²SCAN; or the GGA PBEsol. With less exact exchange a trapped carrier tends to spread further. The cell has 156 sites, on r²SCAN's lattice from our DFT code, with one mean-value k-point, a cutoff of 405 eV and the PAW files F, Ga_d_GW, N and P_GW. The starting structure and the spin came from an earlier search over sites, shapes and spins, in r²SCAN and HSE06 in our DFT code. HSE06 relaxed it at that spin, aiming at forces under 0.05 eV/Å. Each method was then made self-consistent at that one structure and spin, from HSE06's orbitals. To show the one k-point's error, which is probably smaller in the hybrids, PBEsol was also run on a 2×2×2 Monkhorst–Pack mesh. The contact term includes VASP's perturbative term for the core's polarisation at F and N, which VASP finds with a GGA's potential in every method. It leaves out the frozen core's polarisation at Ga and P. The calculation is scalar-relativistic, with no spin–orbit coupling, and so has no g shift and no orbital term. It has no vibrations either. Nuclear spins, moments and abundances are from EasySpin's table, after Stone (IAEA INDC(NDS)-0658 and 0650).", "lab_check": "For nuclei other than transition-metal guests' own, the method passed its check against 73 measured couplings of 45 centres: HSE06's median error in a coupling's size was 7%, with 65 within 30%. DD-PBE0's was 7%, r²SCAN's 10% and PBEsol's 19%. HSE06's median error in 16 measured quadrupole couplings' sizes was 8%, and 58 of 71 centres had the point group of their source's model. Signs weren't checked, and many of the measured values were read from abstracts or from others' tables. Another 8 measured centres have no finished calculation.", "known_error": "In tests in HSE06 on a few centres, the largest coupling of the atom with the most spin changed by up to 7% in a cell twice as large (5 centres, in SiC, AlN, Si₃N₄ and HfO₂), by up to 3% with a higher cutoff and finer grids (9 centres), and by under 1% when relaxed further (10). In the first two of those tests, weaker couplings changed by up to 11% and 6%. All of those were at the Γ point. For five more centres in smaller cells of InGaZnO₄, In₂O₃ and ZnO, three of them at a mean-value point, the higher cutoff and finer grids changed none by over 4%. In narrower gaps the spin reaches further, and the errors are larger: for Se⁺ in Si, in PBEsol, 512 sites on a mesh changed the nearest Si's coupling by about 20%, and a weaker one by over a factor of two. Each PAW file was tested on a few small radicals or free ions, against all-electron X2C in PySCF in the same functional, with the coupling's operator by our own code. Each isotope below has VASP's error in a for the worst test with s-like spin, and for the worst with pure p or d spin, whose a comes from polarisation alone, where there was such a test. Those errors are percentages of the all-electron HSE06 value, and a positive one lies on the side away from zero. With p or d spin, much of r²SCAN's and PBEsol's difference from HSE06 in a is this error in the core's treatment, so b and the atoms' spins compare the functionals more fairly. The field gradients weren't tested in that way. Quadrupole couplings of B, Zn, Ga, Ge and In may be somewhat off. Searching 61 defects again, with three times the random moves, found a lower state at 7 of their 183 stable charges (4%).", "definitions": "Couplings are for H = S·A·I, with the state's whole spin S, and include the sign of the isotope's magnetic moment. The isotropic part a is the contact term. The axial part b is half of the dipolar principal value of largest size, so an axial tensor has a + 2b along its axis and a − b across it. At g = 2, 28.0 MHz splits a line by 1 mT. Vzz is the electric field gradient's principal value of largest size, and η is |Vxx − Vyy|/|Vzz|. In the methods other than HSE06, b and Vzz are from the principal values whose axes lie nearest to HSE06's. An atom's spin is the net spin, in electrons, of all the space that is nearer to it than to any other atom, so a vacancy's is shared among its neighbours. The parts by angular momentum are those within its PAW sphere, which misses much of a diffuse orbital and can take in some of a neighbour's. Places are in Å from the defect's middle. They and the axes are in the Cartesian frame of the primitive cell below. A small v is a vacancy.", "notes": ["In the search this charge was never the lowest, at any Fermi level in the gap, so it would be seen only out of equilibrium, as after light or irradiation."], "structure_in_HSE06": {"in_words": "One F lies 0.59 Å from a 4-fold site of N, with 4 Ga at 1.99 to 2.53 Å. One P lies on a 4-fold site of N, with 4 Ga at 2.22 to 2.25 Å. Those two atoms are 3.30 Å apart.", "atoms_as_element_x_y_z_spin": ["F 1.63 -0.23 -0.16 0.11", "P -1.63 0.23 0.16 0.03", "Ga 1.37 -1.92 0.86 0.01", "Ga 1.38 0.17 -2.12 0.01", "Ga -1.80 -1.86 0.89 0.00", "Ga -1.80 0.20 -2.05 0.00", "Ga 0.07 1.40 1.01 0.32", "Ga -3.52 1.21 0.87 0.01", "Ga 3.03 1.24 0.89 0.15"]}, "spin_on_all_atoms_by_element": {"HSE06": {"F": 0.11, "Ga": 0.55, "N": 0.32, "P": 0.03}, "DD-PBE0": {"F": 0.11, "Ga": 0.54, "N": 0.33, "P": 0.03}, "r²SCAN": {"F": 0.1, "Ga": 0.53, "N": 0.34, "P": 0.03}, "PBEsol": {"F": 0.1, "Ga": 0.51, "N": 0.35, "P": 0.03}, "PBEsol on the mesh": {"F": 0.1, "Ga": 0.51, "N": 0.35, "P": 0.03}}, "isotopes": {"¹⁹F": {"I": "1/2", "γ/2π_MHz/T": 40.078, "natural_abundance_percent": 100.0, "tests_on_radicals": {"with s-like spin": {"all_electron_a_in_HSE06_MHz": 999, "VASP's_error_percent": {"HSE06": -1, "r²SCAN": 7, "PBEsol": 0}}, "with pure p spin": {"all_electron_a_in_HSE06_MHz": 153, "VASP's_error_percent": {"HSE06": 32, "r²SCAN": 205, "PBEsol": 59}}, "VASP's_error_in_b_in_HSE06_percent": 1}}, "³¹P": {"I": "1/2", "γ/2π_MHz/T": 17.251, "natural_abundance_percent": 100.0, "tests_on_radicals": {"with s-like spin": {"all_electron_a_in_HSE06_MHz": 1159, "VASP's_error_percent": {"HSE06": 2, "r²SCAN": -4, "PBEsol": 3}}, "with pure p spin": {"all_electron_a_in_HSE06_MHz": 131, "VASP's_error_percent": {"HSE06": 14, "r²SCAN": -21, "PBEsol": 31}}, "VASP's_error_in_b_in_HSE06_percent": -1}}, "⁶⁹Ga": {"I": "3/2", "γ/2π_MHz/T": 10.248, "Q_barn": 0.171, "natural_abundance_percent": 60.108, "tests_on_radicals": {"with s-like spin": {"all_electron_a_in_HSE06_MHz": 1783, "VASP's_error_percent": {"HSE06": -1, "r²SCAN": -3, "PBEsol": 0}}, "with pure p spin": {"all_electron_a_in_HSE06_MHz": -310, "VASP's_error_percent": {"HSE06": 22, "r²SCAN": 31, "PBEsol": 5}}, "VASP's_error_in_b_in_HSE06_percent": -2}}, "¹⁴N": {"I": "1", "γ/2π_MHz/T": 3.078, "Q_barn": 0.02044, "natural_abundance_percent": 99.632, "tests_on_radicals": {"with s-like spin": {"all_electron_a_in_HSE06_MHz": 127, "VASP's_error_percent": {"HSE06": 2, "r²SCAN": 13, "PBEsol": 5}}, "with pure p spin": {"all_electron_a_in_HSE06_MHz": 26.2, "VASP's_error_percent": {"HSE06": 6, "r²SCAN": 67, "PBEsol": 22}}, "VASP's_error_in_b_in_HSE06_percent": 3}}}, "about_the_shells": "No symmetry was imposed on the runs. The approximate point group has those of the crystal's operations that keep the nearby atoms within 0.07 Å (0.2 Å in a flexible network, if its bonds match), and the main spins and their couplings within 15%, in HSE06 or on a mesh if one was run. Spins and tensors are averaged over it, since the supercell and its k-point often have less symmetry than the defect. Where they split like nuclei by more than that, the group found is too low. A shell is the nuclei of one element that lie about as far from the defect's middle and whose principal values match within about 5% of the largest, by symmetry or by chance. Its values are their mean, and its place, neighbours and axis are those of one of them. Only the defect's own atoms, those with the most spin and the most strongly coupled are given, and none that lies nearly as close to the defect's image in the next cell. The values are for one frozen structure, whose spin can be gathered on fewer atoms than ESR finds. A real centre that hops or tunnels between like distortions shows their average, and one on another of the host's sites may differ.", "approximate_point_group": "C1", "shells": [{"nucleus": "¹⁹F", "count": 1, "role": "the defect's own", "place_Å": "1.63 -0.23 -0.16", "from_the_nearest_atom_with_the_most_spin_Å": 2.53, "neighbours": "3 Ga at 1.99 to 2.29 Å", "spin_on_each_atom": {"HSE06": 0.107, "DD-PBE0": 0.106, "r²SCAN": 0.102, "PBEsol": 0.104, "PBEsol on the mesh": 0.104}, "spin_in_its_sphere_in_HSE06": {"s": 0.011, "p": 0.041}, "isotropic_a_MHz": {"HSE06": 1094, "DD-PBE0": 1085, "r²SCAN": 1044, "PBEsol": 1058, "PBEsol on the mesh": 1073}, "core's_part_of_a_in_HSE06_MHz": -48.5, "axial_b_MHz": {"HSE06": 102, "DD-PBE0": 102, "r²SCAN": 104, "PBEsol": 97.1, "PBEsol on the mesh": 96.3}, "principal_values_in_HSE06_MHz": [1299, 993, 989], "axis_of_b_in_HSE06": "-0.14 0.79 0.60"}, {"nucleus": "³¹P", "count": 1, "role": "the defect's own", "place_Å": "-1.63 0.23 0.16", "from_the_nearest_atom_with_the_most_spin_Å": 2.23, "neighbours": "4 Ga at 2.22 to 2.25 Å", "spin_on_each_atom": {"HSE06": 0.025, "DD-PBE0": 0.026, "r²SCAN": 0.026, "PBEsol": 0.029, "PBEsol on the mesh": 0.03}, "spin_in_its_sphere_in_HSE06": {"s": 0.002, "p": 0.012, "d": 0.002}, "isotropic_a_MHz": {"HSE06": 31.8, "DD-PBE0": 31.7, "r²SCAN": 30.6, "PBEsol": 31.5, "PBEsol on the mesh": 33.7}, "axial_b_MHz": {"HSE06": 9.33, "DD-PBE0": 9.74, "r²SCAN": 9.54, "PBEsol": 10.6, "PBEsol on the mesh": 10.9}, "principal_values_in_HSE06_MHz": [50.5, 23.1, 21.8], "axis_of_b_in_HSE06": "0.97 0.18 0.16"}, {"nucleus": "⁶⁹Ga", "count": 1, "role": "the one with the most spin in HSE06", "place_Å": "0.07 1.40 1.01", "neighbours": "2 N at 1.92 Å and 1 P at 2.23 Å", "spin_on_each_atom": {"HSE06": 0.321, "DD-PBE0": 0.312, "r²SCAN": 0.313, "PBEsol": 0.28, "PBEsol on the mesh": 0.28}, "spin_in_its_sphere_in_HSE06": {"s": 0.067, "p": 0.134, "d": 0.007}, "isotropic_a_MHz": {"HSE06": 1272, "DD-PBE0": 1242, "r²SCAN": 1302, "PBEsol": 1146, "PBEsol on the mesh": 1140}, "axial_b_MHz": {"HSE06": 83.1, "DD-PBE0": 81.6, "r²SCAN": 82.6, "PBEsol": 74.0, "PBEsol on the mesh": 74.0}, "principal_values_in_HSE06_MHz": [1438, 1189, 1188], "axis_of_b_in_HSE06": "0.96 -0.24 -0.15", "quadrupole_coupling_eQVzz/h_MHz": {"HSE06": 39.1, "DD-PBE0": 39.4, "r²SCAN": 38.7, "PBEsol": 40.1, "PBEsol on the mesh": 40.0}, "η_in_HSE06": 0.4}, {"nucleus": "⁶⁹Ga", "count": 1, "place_Å": "3.03 1.24 0.89", "from_the_nearest_atom_with_the_most_spin_Å": 2.96, "neighbours": "3 N at 1.91 to 1.94 Å", "spin_on_each_atom": {"HSE06": 0.155, "DD-PBE0": 0.152, "r²SCAN": 0.149, "PBEsol": 0.142, "PBEsol on the mesh": 0.143}, "spin_in_its_sphere_in_HSE06": {"s": 0.02, "p": 0.058, "d": 0.011}, "isotropic_a_MHz": {"HSE06": 356, "DD-PBE0": 362, "r²SCAN": 378, "PBEsol": 389, "PBEsol on the mesh": 396}, "axial_b_MHz": {"HSE06": 40.1, "DD-PBE0": 40.0, "r²SCAN": 39.6, "PBEsol": 37.7, "PBEsol on the mesh": 37.6}, "principal_values_in_HSE06_MHz": [437, 318, 315], "axis_of_b_in_HSE06": "0.95 0.27 0.18", "quadrupole_coupling_eQVzz/h_MHz": {"HSE06": 62.5, "DD-PBE0": 62.1, "r²SCAN": 61.5, "PBEsol": 60.1, "PBEsol on the mesh": 60.0}, "η_in_HSE06": 0.13}, {"nucleus": "⁶⁹Ga", "count": 1, "place_Å": "-1.82 3.89 0.81", "from_the_nearest_atom_with_the_most_spin_Å": 3.14, "neighbours": "4 N at 1.94 to 1.95 Å", "spin_on_each_atom": {"HSE06": 0.008, "DD-PBE0": 0.008, "r²SCAN": 0.008, "PBEsol": 0.009, "PBEsol on the mesh": 0.008}, "spin_in_its_sphere_in_HSE06": {"s": 0.003, "p": 0.004, "d": 0.002}, "isotropic_a_MHz": {"HSE06": 49.3, "DD-PBE0": 51.4, "r²SCAN": 54.7, "PBEsol": 58.1, "PBEsol on the mesh": 57.2}, "axial_b_MHz": {"HSE06": 3.18, "DD-PBE0": 3.22, "r²SCAN": 3.36, "PBEsol": 3.19, "PBEsol on the mesh": 3.16}, "principal_values_in_HSE06_MHz": [55.6, 46.4, 45.8], "axis_of_b_in_HSE06": "0.83 -0.22 -0.51", "quadrupole_coupling_eQVzz/h_MHz": {"HSE06": 5.01, "DD-PBE0": 4.99, "r²SCAN": 4.93, "PBEsol": 4.92, "PBEsol on the mesh": 4.96}, "η_in_HSE06": 0.72}, {"nucleus": "⁶⁹Ga", "count": 1, "place_Å": "4.59 3.91 0.80", "from_the_nearest_atom_with_the_most_spin_Å": 5.17, "neighbours": "4 N at 1.93 to 1.95 Å", "spin_on_each_atom": {"HSE06": 0.007, "DD-PBE0": 0.007, "r²SCAN": 0.007, "PBEsol": 0.008, "PBEsol on the mesh": 0.008}, "spin_in_its_sphere_in_HSE06": {"s": 0.002, "p": 0.004, "d": 0.002}, "isotropic_a_MHz": {"HSE06": 45.6, "DD-PBE0": 47.8, "r²SCAN": 50.9, "PBEsol": 55.9, "PBEsol on the mesh": 53.1}, "axial_b_MHz": {"HSE06": 2.96, "DD-PBE0": 3.01, "r²SCAN": 3.15, "PBEsol": 3.02, "PBEsol on the mesh": 3.06}, "principal_values_in_HSE06_MHz": [51.5, 42.8, 42.4], "axis_of_b_in_HSE06": "0.83 0.26 0.49", "quadrupole_coupling_eQVzz/h_MHz": {"HSE06": -5.57, "DD-PBE0": -5.54, "r²SCAN": -5.47, "PBEsol": -5.42, "PBEsol on the mesh": -5.43}, "η_in_HSE06": 0.9}, {"nucleus": "⁶⁹Ga", "count": 1, "place_Å": "-3.52 1.21 0.87", "from_the_nearest_atom_with_the_most_spin_Å": 3.6, "neighbours": "3 N at 1.94 Å and 1 P at 2.25 Å", "spin_on_each_atom": {"HSE06": 0.009, "DD-PBE0": 0.009, "r²SCAN": 0.009, "PBEsol": 0.01, "PBEsol on the mesh": 0.011}, "spin_in_its_sphere_in_HSE06": {"s": 0.002, "p": 0.003, "d": 0.001}, "isotropic_a_MHz": {"HSE06": 42.0, "DD-PBE0": 43.2, "r²SCAN": 43.3, "PBEsol": 48.5, "PBEsol on the mesh": 51.1}, "axial_b_MHz": {"HSE06": 2.65, "DD-PBE0": 2.71, "r²SCAN": 2.72, "PBEsol": 2.88, "PBEsol on the mesh": 3.04}, "principal_values_in_HSE06_MHz": [47.3, 39.5, 39.3], "axis_of_b_in_HSE06": "0.65 -0.64 -0.41", "quadrupole_coupling_eQVzz/h_MHz": {"HSE06": 5.23, "DD-PBE0": 5.19, "r²SCAN": 4.67, "PBEsol": 5.18, "PBEsol on the mesh": 5.13}, "η_in_HSE06": 0.36}, {"nucleus": "¹⁴N", "count": 2, "place_Å": "2.99 1.12 2.80", "from_the_nearest_atom_with_the_most_spin_Å": 3.43, "neighbours": "4 Ga at 1.92 to 1.96 Å", "spin_on_each_atom": {"HSE06": 0.061, "DD-PBE0": 0.061, "r²SCAN": 0.062, "PBEsol": 0.059, "PBEsol on the mesh": 0.06}, "spin_in_its_sphere_in_HSE06": {"s": 0.007, "p": 0.036}, "isotropic_a_MHz": {"HSE06": 19.1, "DD-PBE0": 18.7, "r²SCAN": 20.6, "PBEsol": 17.4, "PBEsol on the mesh": 17.6}, "core's_part_of_a_in_HSE06_MHz": -2.51, "axial_b_MHz": {"HSE06": 2.84, "DD-PBE0": 2.84, "r²SCAN": 2.97, "PBEsol": 2.66, "PBEsol on the mesh": 2.7}, "principal_values_in_HSE06_MHz": [24.7, 16.3, 16.2], "axis_of_b_in_HSE06": "0.52 0.11 0.85", "quadrupole_coupling_eQVzz/h_MHz": {"HSE06": 0.32, "DD-PBE0": 0.32, "r²SCAN": 0.33, "PBEsol": 0.32, "PBEsol on the mesh": 0.31}, "η_in_HSE06": 0.97}], "agreement_between_methods": {"about": "Each is against HSE06. The overlap is 1 − Σ|s − s′|/Σ(|s| + |s′|) over all atoms, and is 1 where their spins are the same. The counts and the mean are over the shells above that have a principal value of 5 MHz or more in HSE06, and the mean is of the changes' sizes, in the principal value whose axis lies nearest to that of HSE06's largest.", "DD-PBE0": {"overlap_of_the_atoms'_spins": 0.99, "shells_with_the_same_sign_of_a": "8 of 8", "same_strongest_shell": true, "mean_change_in_the_largest_principal_value_percent": 2}, "r²SCAN": {"overlap_of_the_atoms'_spins": 0.98, "shells_with_the_same_sign_of_a": "8 of 8", "same_strongest_shell": true, "mean_change_in_the_largest_principal_value_percent": 5}, "PBEsol": {"overlap_of_the_atoms'_spins": 0.94, "shells_with_the_same_sign_of_a": "8 of 8", "same_strongest_shell": true, "mean_change_in_the_largest_principal_value_percent": 10}}, "host_crystal": {"space_group": "P6_3mc", "primitive_cell_Å": ["3.1839 0.0000 0.0000", "-1.5920 2.7574 0.0000", "0.0000 0.0000 5.1846"], "supercell_matrix": [[3, -1, 1], [-2, -3, 2], [1, -2, -2]], "nearest_image_Å": 12.6}, "run_times": ["a rough start in PBEsol or PBEsol+U, an HSE06 relaxation, and the couplings in HSE06 and then in the three other methods, and in PBEsol on a mesh, in VASP (156 atoms): 16,974 s on 32 vCPUs (AMD EPYC)."]}